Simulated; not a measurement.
{"material": "amorphous SiO₂/largely crystalline HfO₂ with an oxide layer of 75% Pm and 25% Ce", "family": "dipole layers between amorphous silica and largely crystalline hafnia", "design": {"dopant": "Ce", "codopant": "Pm", "share": 75}, "added_cations_1e14_per_cm2": {"Ce": 1.81, "Pm": 5.44}, "method": "Learned potentials made this structure. NEP89 quenched the two films, and PET-MAD relaxed them, and then, with every mass set to 25 u, melted the middle of the stack at 5000 K, held it at 3200 K for 4.5 ps, cooled it to 1400 K in 9 ps and then to 100 K, and relaxed it. r²SCAN in our DFT code at 500 eV (PAW, Γ point, dipole correction) then relaxed it for up to 12 steps, towards 0.12 eV/Å. Atoms tagged 0 stayed where the potentials put them, and those tagged 2 moved as one body. The undoped stacks' and crystalline oxides' values were calculated beforehand in our DFT code, with the same PAW files. A threshold shift is the vacuum step of a blank, which is the same stack with a layer of HfO₂, less this stack's. The learned potential is poor for open 4f shells, so it melted La in place of Pm, and only the DFT relaxation tells the two apart. There Pm is trivalent, with its 4f electrons held in the core, so their levels are left out of the gap.", "check_against_measurements": "This method missed its check: for six elements, differences between mean shifts were 0.32 V off, where 0.25 was allowed and predicting no change gives 0.44. That supports a large change's direction, and not its size. The other quantities are unchecked. No measured shift was compared for Ce. No measured shift was compared for Pm.", "limits": "There is no silicon channel, gate metal or fixed charge, and the layer was put at the interface by hand. The potentials have no explicit long-range electrostatics. PET-MAD's energies favour large dipoles more than r²SCAN's do, so it probably exaggerates differences between layers. The slab's free faces can set its gap. The melt's height is fixed by an assumed volume for each oxide, which the added thickness mostly repeats.", "note": "This is one small glass. Its step scatters from glass to glass by 0.6 to 1.2 V, depending on the layer, so only the mean of many is a prediction. A state's shares are as our DFT code divides it among the atoms, and another division would give other shares.", "caution": "Some of these results are doubtful; see the notes after them.", "zero_of_the_shifts": "The blank only adds HfO₂ to HfO₂, which should shift nothing, yet its vacuum step lies 0.26 ± 0.05 V from that of the stack with no layer, for an unknown cause. So the zero of these shifts is unsure by about that much, and those from the blank were mostly more negative than the measured ones.", "threshold_shift_of_all_cells_V": {"mean": -0.546, "standard_error": 0.064, "cells": 127, "mean_from_the_stack_with_no_layer": -0.279}, "r2SCAN": {"vacuum_step_hafnia_less_silica_eV": -1.242, "slab_gap_eV": 1.783, "highest_filled_state_shares": {"O": 0.83, "Si": 0.0, "Hf": 0.02, "Ce": 0.14, "Pm": 0.01}, "lowest_empty_state_shares": {"O": 0.04, "Si": 0.0, "Hf": 0.0, "Ce": 0.96, "Pm": 0.0}, "threshold_shift_V": -0.448, "largest_force_left_eV_per_angstrom": 1.657, "dopants": {"Ce": {"effective_coordination_number": 5.81, "oxygen_bond_angstrom": 2.265, "share_of_its_oxygens_on_Si": 0.25, "share_of_its_oxygens_on_Hf": 0.5}, "Pm": {"effective_coordination_number": 4.79, "oxygen_bond_angstrom": 2.36, "share_of_its_oxygens_on_Si": 0.66, "share_of_its_oxygens_on_Hf": 0.31}}, "Si_O_Si_bridges": 40, "oxygens_on_one_Si": 16, "O_O_bonds": 0}, "structure_from_the_learned_potentials": {"cell_angstrom": [10.5, 10.5, 29.0], "elements": "O O O O O O O O O Si O O Si Si O Si Si Si O O O O O O O Si O O O O O Si O O O O O O O O O O Si Si Si O Si O O O Si O O O Si Si O O Si Si Si O Si O Si Si O O Si O Si Si O Hf O O O O O O O Hf Hf O O O Hf Hf O Hf O O O Hf Hf O Hf O O O Hf O O O O O O Hf O O O O Hf O O Hf O Hf Hf O O O O Hf O Hf O O O O O Hf O Hf Hf O Hf Hf O Hf O Hf O O O O Ce O Pm O Pm O O O O Pm O O O Ce Pm Pm O Pm O", "tags": "100100010010101110101101110110001101111000110010000000101110111110110000222121121221112121122211111112121211212221111122122112111222221221222122111111111111111111111", "positions_angstrom": [[4.284, 0.959, 9.356], [7.977, 2.748, 6.659], [0.426, 9.484, 7.241], [7.257, 9.299, 13.862], [2.584, 2.646, 5.532], [4.185, 0.449, 5.993], [9.515, 9.741, 5.055], [1.743, 6.019, 9.685], [2.039, 4.202, 7.558], [7.746, 1.691, 7.855], [9.757, 8.758, 12.103], [6.371, 1.012, 7.398], [2.652, 0.91, 9.197], [0.568, 9.525, 5.615], [5.787, 4.664, 12.978], [5.342, 5.178, 9.476], [0.82, 4.259, 13.512], [9.56, 9.828, 8.029], [2.456, 0.219, 14.448], [1.297, 8.131, 5.118], [8.464, 6.203, 9.922], [2.686, 9.714, 9.35], [8.597, 4.931, 5.418], [7.532, 8.574, 10.622], [7.53, 2.168, 9.36], [0.692, 2.251, 11.318], [0.085, 3.268, 6.03], [7.623, 6.648, 12.372], [5.875, 6.504, 10.272], [8.351, 9.051, 7.274], [9.152, 0.88, 7.859], [5.559, 10.349, 6.651], [4.717, 2.242, 12.576], [0.488, 5.89, 13.545], [2.138, 6.81, 7.293], [1.746, 1.837, 10.125], [9.79, 9.456, 9.605], [7.155, 2.77, 11.789], [10.189, 3.342, 14.183], [9.245, 4.48, 8.002], [2.243, 1.184, 7.684], [7.773, 6.522, 7.369], [7.324, 6.961, 10.856], [4.781, 7.666, 15.353], [9.147, 3.828, 6.493], [1.614, 5.299, 5.235], [5.639, 3.417, 11.956], [8.038, 7.598, 5.032], [1.598, 0.23, 5.282], [6.657, 4.666, 8.628], [1.607, 3.85, 6.04], [4.051, 5.562, 8.551], [10.165, 6.702, 6.398], [6.602, 9.758, 5.511], [8.204, 2.037, 10.813], [1.216, 6.734, 5.958], [0.533, 0.978, 12.237], [5.948, 6.693, 14.74], [4.437, 9.783, 9.301], [2.69, 1.112, 6.114], [6.162, 5.057, 14.522], [1.235, 3.598, 12.073], [8.836, 9.454, 10.998], [4.935, 9.201, 10.664], [2.574, 9.163, 14.008], [8.066, 5.465, 8.549], [5.03, 4.004, 10.56], [9.699, 2.619, 10.729], [8.619, 6.443, 5.996], [5.19, 9.317, 7.883], [2.451, 5.576, 8.306], [8.099, 9.102, 5.662], [5.53, 3.821, 22.151], [4.06, 7.321, 23.538], [2.764, 2.074, 23.913], [1.892, 3.858, 18.231], [5.207, 9.071, 23.964], [7.098, 4.184, 18.248], [1.978, 0.465, 18.125], [8.06, 3.822, 21.961], [2.168, 4.332, 14.491], [6.646, 5.571, 22.442], [1.396, 2.074, 22.438], [1.647, 5.53, 20.292], [9.298, 9.42, 15.866], [4.283, 2.06, 20.131], [1.397, 9.073, 22.436], [1.708, 6.243, 15.252], [10.458, 2.071, 23.965], [3.126, 0.328, 19.81], [5.487, 8.693, 16.406], [2.765, 9.076, 23.911], [2.764, 5.577, 23.912], [4.06, 0.321, 23.541], [8.271, 4.005, 19.776], [0.28, 5.756, 16.511], [3.153, 3.754, 19.88], [4.155, 8.639, 14.171], [9.854, 0.839, 19.007], [6.887, 5.548, 20.352], [5.563, 8.953, 18.48], [2.81, 7.323, 21.954], [9.407, 5.802, 19.633], [5.205, 5.57, 23.963], [4.354, 7.216, 18.34], [8.014, 5.574, 23.917], [7.234, 2.065, 20.045], [5.791, 2.14, 18.498], [0.28, 3.824, 22.152], [6.958, 2.013, 16.866], [0.281, 7.323, 22.15], [10.458, 9.073, 23.964], [9.311, 7.322, 23.544], [5.453, 0.727, 14.751], [1.712, 9.114, 20.278], [5.544, 5.59, 18.705], [1.515, 7.232, 18.311], [0.58, 5.411, 18.501], [4.059, 3.82, 23.542], [8.06, 0.323, 21.959], [7.227, 10.236, 18.16], [8.016, 2.074, 23.918], [8.062, 7.322, 21.959], [0.736, 2.093, 18.294], [8.362, 1.537, 14.744], [6.647, 2.073, 22.443], [9.774, 3.607, 18.478], [9.352, 8.818, 19.481], [4.179, 5.527, 20.166], [2.81, 0.323, 21.955], [5.532, 0.323, 22.151], [9.313, 0.321, 23.542], [0.281, 0.323, 22.147], [1.395, 5.574, 22.438], [2.904, 7.382, 19.828], [5.207, 2.072, 23.968], [6.648, 9.072, 22.441], [8.264, 0.078, 19.804], [5.534, 7.322, 22.15], [9.31, 3.822, 23.545], [8.016, 9.075, 23.916], [8.12, 7.343, 19.888], [2.807, 3.823, 21.957], [10.457, 5.573, 23.966], [5.256, 4.106, 15.434], [6.851, 9.015, 20.345], [8.693, 3.229, 15.947], [1.681, 2.114, 20.264], [5.642, 10.279, 12.598], [4.592, 3.774, 18.287], [1.296, 7.999, 10.707], [6.895, 7.225, 18.344], [1.51, 8.274, 14.932], [3.576, 6.69, 15.8], [8.215, 0.448, 11.284], [3.89, 2.396, 14.787], [7.761, 4.958, 14.886], [2.275, 8.833, 12.462], [4.178, 9.074, 19.977], [7.168, 10.47, 15.761], [8.682, 7.43, 14.099], [0.372, 9.252, 17.762], [0.091, 1.887, 16.429], [10.492, 0.619, 14.366], [4.725, 0.41, 18.27]]}, "structure_after_r2SCAN": {"cell_angstrom": [10.5, 10.5, 29.0], "elements": "O O O O O O O O O Si O O Si Si O Si Si Si O O O O O O O Si O O O O O Si O O O O O O O O O O Si Si Si O Si O O O Si O O O Si Si O O Si Si Si O Si O Si Si O O Si O Si Si O Hf O O O O O O O Hf Hf O O O Hf Hf O Hf O O O Hf Hf O Hf O O O Hf O O O O O O Hf O O O O Hf O O Hf O Hf Hf O O O O Hf O Hf O O O O O Hf O Hf Hf O Hf Hf O Hf O Hf O O O O Ce O Pm O Pm O O O O Pm O O O Ce Pm Pm O Pm O", "tags": "100100010010101110101101110110001101111000110010000000101110111110110000222121121221112121122211111112121211212221111122122112111222221221222122111111111111111111111", "positions_angstrom": [[4.255, 0.895, 9.353], [7.977, 2.748, 6.659], [0.426, 9.484, 7.241], [7.338, 8.704, 13.746], [2.584, 2.646, 5.532], [4.185, 0.449, 5.993], [9.515, 9.741, 5.055], [1.746, 6.055, 9.68], [2.039, 4.202, 7.558], [7.746, 1.691, 7.855], [9.928, 8.737, 11.909], [6.371, 1.012, 7.398], [2.626, 0.874, 9.195], [0.568, 9.525, 5.615], [5.425, 3.942, 13.234], [5.33, 5.085, 9.511], [0.822, 4.096, 13.526], [9.56, 9.828, 8.029], [2.74, -0.048, 14.372], [1.297, 8.131, 5.118], [8.486, 6.158, 9.922], [2.633, 9.672, 9.314], [8.597, 4.931, 5.418], [7.483, 8.396, 10.831], [7.534, 2.139, 9.37], [0.712, 2.184, 11.39], [0.085, 3.268, 6.03], [7.773, 6.275, 12.403], [5.871, 6.331, 10.437], [8.351, 9.051, 7.274], [9.152, 0.88, 7.859], [5.559, 10.349, 6.651], [4.721, 1.704, 12.272], [0.483, 5.698, 13.678], [2.138, 6.81, 7.293], [1.688, 1.718, 10.146], [9.721, 9.346, 9.554], [7.17, 2.648, 11.807], [10.099, 3.185, 14.026], [9.245, 4.48, 8.002], [2.243, 1.184, 7.684], [7.773, 6.522, 7.369], [7.36, 6.737, 10.981], [4.879, 7.274, 14.982], [9.147, 3.828, 6.493], [1.614, 5.299, 5.235], [5.567, 3.031, 11.862], [8.038, 7.598, 5.032], [1.598, 0.23, 5.282], [6.657, 4.666, 8.628], [1.607, 3.85, 6.04], [4.051, 5.562, 8.551], [10.165, 6.702, 6.398], [6.602, 9.758, 5.511], [8.201, 1.903, 10.818], [1.216, 6.734, 5.958], [0.642, 1.014, 12.429], [6.051, 6.259, 14.512], [4.393, 9.736, 9.28], [2.69, 1.112, 6.114], [6.161, 4.652, 14.604], [1.255, 3.584, 12.026], [8.8, 9.331, 10.943], [4.843, 9.07, 10.612], [2.726, 8.882, 13.989], [8.066, 5.465, 8.549], [5.022, 3.849, 10.559], [9.712, 2.437, 10.761], [8.619, 6.443, 5.996], [5.19, 9.317, 7.883], [2.451, 5.576, 8.306], [8.099, 9.102, 5.662], [5.567, 2.875, 21.712], [4.097, 6.375, 23.1], [2.802, 1.128, 23.474], [1.975, 2.952, 17.84], [5.244, 8.125, 23.525], [7.324, 3.46, 17.7], [2.003, -0.432, 17.724], [8.097, 2.876, 21.522], [2.147, 3.993, 14.526], [6.684, 4.625, 22.003], [1.433, 1.128, 22.0], [1.68, 4.695, 19.853], [9.499, 8.605, 15.696], [4.357, 1.035, 19.846], [1.434, 8.127, 21.997], [1.784, 5.881, 15.395], [10.495, 1.125, 23.526], [3.138, -0.631, 19.415], [5.573, 8.203, 16.096], [2.802, 8.13, 23.472], [2.8, 4.631, 23.473], [4.097, -0.625, 23.102], [8.253, 3.127, 19.353], [0.074, 5.072, 16.326], [3.272, 2.755, 19.46], [4.296, 8.324, 13.827], [9.894, -0.112, 18.513], [6.813, 4.628, 19.857], [5.596, 8.029, 18.152], [2.847, 6.377, 21.515], [9.441, 4.87, 19.321], [5.242, 4.624, 23.525], [4.416, 6.354, 17.837], [8.051, 4.628, 23.479], [7.312, 1.176, 19.692], [5.875, 0.955, 18.207], [0.317, 2.877, 21.713], [7.165, 1.272, 16.617], [0.318, 6.377, 21.712], [10.495, 8.127, 23.525], [9.348, 6.376, 23.105], [5.637, 0.427, 14.552], [1.713, 8.123, 19.77], [5.561, 4.576, 17.935], [1.613, 6.245, 17.648], [0.559, 4.453, 18.133], [4.096, 2.874, 23.103], [8.097, -0.624, 21.52], [7.114, 9.598, 17.924], [8.053, 1.128, 23.48], [8.098, 6.375, 21.521], [0.807, 1.199, 17.878], [8.66, 0.82, 14.462], [6.684, 1.127, 22.005], [9.86, 2.678, 18.187], [9.324, 7.873, 19.037], [4.194, 4.578, 19.492], [2.847, -0.623, 21.516], [5.569, -0.623, 21.713], [9.35, -0.625, 23.104], [0.318, -0.624, 21.709], [1.432, 4.628, 21.999], [2.97, 6.396, 19.332], [5.244, 1.126, 23.53], [6.685, 8.126, 22.002], [8.372, -0.875, 19.44], [5.571, 6.376, 21.712], [9.347, 2.876, 23.106], [8.053, 8.129, 23.478], [8.099, 6.362, 19.416], [2.844, 2.877, 21.518], [10.494, 4.627, 23.527], [5.325, 3.995, 15.86], [6.89, 8.051, 19.916], [8.834, 2.601, 15.677], [1.75, 1.167, 19.86], [5.798, 9.85, 12.532], [4.754, 2.598, 17.978], [1.323, 8.018, 10.617], [6.957, 6.329, 17.801], [1.736, 8.003, 14.992], [3.663, 6.322, 15.345], [8.127, 0.288, 11.208], [4.174, 2.1, 14.507], [7.756, 4.425, 14.766], [2.054, 8.712, 12.544], [4.197, 8.091, 19.623], [7.4, 9.856, 15.516], [8.784, 6.648, 14.261], [0.418, 8.453, 17.487], [0.206, 1.276, 16.045], [10.755, -0.111, 14.121], [4.641, -0.576, 17.924]]}, "notes_on_the_results": {"known_limit": "Where our DFT code holds a lanthanide's 4f shell in the core, it uses pslibrary's PAW files with an added f projector. That projector was set by agreement with VASP, so a repeat in VASP isn't wholly independent. "}, "run_times": ["melt and quench of 2 cells with the learned potential PET-MAD, 64 runs (165 atoms): 2,588 to 6,067 s each on 4 vCPUs (AMD EPYC, Intel Xeon).", "r²SCAN relaxation in our DFT code, 128 runs (165 atoms): 529 to 2,604 s each on 16 vCPUs (AMD EPYC, Intel Xeon).", "HSE06 single point in our DFT code, 4 runs (165 atoms): 817 to 1,322 s each on 16 vCPUs (AMD EPYC, Intel Xeon)."]}